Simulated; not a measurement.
{"formula": "Hf3TiZn2", "space_group": "P4mm", "property": "optical response and colour of a metal", "method": {"name": "r²SCAN", "program": "dft", "known_error": "In our tests on 21 metals, its reflectance near 633 nm missed the measured one by 4 percentage points in the median, but by 19 to 28 in copper, TiN and AuAl₂, and in an earlier test by 38 in VN."}, "notes": ["The spectrum is that of independent particles, without local fields or spin–orbit coupling. The free electrons' damping isn't calculated, but taken as 0.1 eV. The transitions between bands are smeared by 0.1 eV, and their lifetimes, which would smooth peaks and dips, are left out.", "A reflectance is a flat surface's at normal incidence, and the colour is that of its mirror reflection in daylight. They and ε are means over polarisations. The film is free-standing and has that mean ε, and the sunlight is AM1.5G. The sphere is far smaller than the wavelength, and a value for a range is a mean over photon energy.", "The lowest plasmon is taken as the first energy at which ε₁ rises through zero with an ε₂ under 2, or under 5 if that zero is sharp. The strongest peak of energy loss can lie far higher. Over 8 eV ε₁ often grazes zero, so the plasmon can be many eV wide, and another zero could have counted. Its energy hasn't been tested against measurement."], "structure": {"cell": {"a": 3.194, "c": 10.979}, "sites": [["Hf", "1a", 0, 0, 0], ["Hf", "1a", 0, 0, 0.3287], ["Hf", "1b", 0.5, 0.5, 0.5182], ["Ti", "1b", 0.5, 0.5, 0.8275], ["Zn", "1a", 0, 0, 0.6863], ["Zn", "1b", 0.5, 0.5, 0.1633]], "relaxed_in": "r²SCAN", "starting_structure": "a calculated one from the Open Quantum Materials Database"}, "values": {"unscreened_plasma_energy_of_free_electrons_eV": 3.88, "least_unscreened_plasma_energy_over_polarisations_eV": 2.82, "polarisation_of_plasmon_and_onset": "across c", "lowest_plasmon_eV": 8.04, "interband_onset_eV": null, "reflectance_percent": {"450 nm": 55, "550 nm": 53, "633 nm": 51, "650 nm": 51}, "permittivity_at_633_nm": {"ε1": 7.2, "ε2": 22}, "interband_ε2": {"0.5 eV": 25, "0.75 eV": 20, "1 eV": 25, "1.25 eV": 24, "1.5 eV": 21, "2 eV": 22, "3 eV": 16, "5 eV": 8.2}, "colour_CIELAB": {"L*": 78, "a*": 0, "b*": -2, "C*": 2}, "sunlight_absorbed_by_an_opaque_piece_percent": 46, "daylight_through_a_10_nm_film_percent": 20, "width_of_hyperbolic_range_eV": 0.0, "absorption_of_a_small_sphere_in_water_um2_per_um3": {"400 to 700 nm": 12, "700 to 1350 nm": 5.1}, "mean_interband_ε2_from_800_to_2500_nm": 23}, "ground_state": {"method": "r²SCAN", "program": "dft", "energy_above_hull_meV_per_atom": 10, "magnetic_order": "none"}, "notes_on_the_results": {"notes": ["The free electrons' plasma energy is 3.88 eV (4.3 across c and 2.8 along c). The plasmon is given for light polarised across c, where the crystal conducts best. That polarisation's ε₁ first rises through zero at 0.83 eV, but with an ε₂ of 24 that is too damped to count as a plasmon. The lowest zero that is sharp, or has little loss, is the plasmon at 8.04 eV.", "Up to 8 eV, the mean ε₂ of the transitions between bands has a local peak of 27 at 1.1 eV. For light polarised across c, the ε₂ of the transitions between bands is already over 1 at 0.3 eV, the lowest energy that is looked at, so no onset is given. A clear window, in which it stays under 1 just above the plasmon, is looked for only where the plasmon lies under 5 eV.", "The absorption of a small sphere of it in water has no strong, clear peak between 0.5 and 5 eV, but rises to 58 μm² per μm³ by 5 eV. The sphere's plasmon needs ε₁ near −3.5 and a small ε₂.", "From 5.01 eV to 5.71 eV, ε₁ is negative for one polarisation and positive for another, and that is the widest of several such stretches. But to count as hyperbolic it has to be larger in size than ε₂ in both, and no such range is 0.05 eV wide. Within that stretch it comes nearest at 5.36 eV, where ε is −2.1 + 8.5i across c and 1.2 + 6.9i along c."]}, "run_times": {"this_property": ["r²SCAN single point with independent-particle optics (6 atoms, 512 k-points, 128-point k-mesh for the optics, 113 bands, k·p interpolation between the k-points): 59 s on 4 vCPUs (AMD EPYC)."]}}